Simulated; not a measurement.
{"material": "amorphous Si₄₂N₃₁H₂₇ at 2.262 g/cm³", "family": "covalent amorphous films", "design": {"base": "Si", "second": "H", "second_percent": 27, "third": "N", "third_percent": 31, "fourth": null, "fourth_percent": 0, "packing": 89}, "nominal_atomic_percent": {"H": 27.0, "N": 31.0, "Si": 42.0}, "method": "One cell of this glass, which learned potentials quenched from the melt and DFT then relaxed. One cell's values scatter about the glass's. Springs hindered gas molecules from forming while it was hot, and where there is Si they also hinder any O from bonding to C or H. The density is an input. So fast a quench leaves far more dangling bonds than a real film has, and the composition may really crystallise or unmix. VASP then calculated the cells in r²SCAN+rVV10 at one k-point, without spin. A cell counts as relaxed if no force is over 0.15 eV/Å. A learned potential proposes how the ions follow a strain or a field, and directions in which it slides are pinned. That can leave one cell's modulus a fifth too high. The moduli are Voigt's averages, an upper bound. Neighbours are counted within 0.4 Å of the sum of their covalent radii but not across four-membered rings, and their means are over the atoms other than hydrogen. The mean bond length averages each kind of bond's median, and leaves out bonds to hydrogen. The formation energy is from the elements' crystals and molecules, whose runs had their own cutoff and k-meshes, with no correction. The electrons' responses are plain r²SCAN's. The spectrum is of independent electrons on a finer mesh, with the empty bands raised by HSE06's shift. The index is at 633 nm, from ε∞ in a finite field, with that spectrum's dispersion. A defect's absorption can pull a cell's index below √ε∞.", "check_against_measurements": {"summary": "Against measurements on deposited films, at their measured densities, this method's mean error, and its root-mean-square error in a change, were: Young's modulus 15% high and 31% (9 cases, and 4 with no value); index 31% high and 76% (10 cases, and 7 with no value); dielectric constant κ 4% low and 23% (13 cases, and 1 with no value). Over amorphous materials of all sorts, they were 1% high and 2% for 50 bond lengths, and 1% high and 13% for 53 coordination numbers. The index did no better than predicting no change. No formation energy or thermal conductivity was compared.", "properties": {"Young's modulus": {"bar": "missed, with an error in a change of 31%, against a bar of 22% and 143% for predicting no change", "least_change_taken_as_resolved": "37%"}, "dielectric constant κ": {"bar": "missed, with an error in a change of 23%, against a bar of 15% and 40% for predicting no change", "least_change_taken_as_resolved": "27%"}, "mean bond length": {"bar": "missed, with an error in a change of 2.7% among films, against a bar of 2% and 22% for predicting no change", "least_change_taken_as_resolved": "4%"}, "mean coordination number": {"bar": "missed, with an error in a change of 13% (15% among films), against a bar of 10% and 69% for predicting no change", "least_change_taken_as_resolved": "17%"}}, "failed": {"refractive index": "an error in a change of 76%, against a bar of 3.5% and 18% for predicting no change"}}, "atoms_in_the_cell": {"H": 34, "N": 38, "Si": 52}, "density_g_per_cm3": 2.262, "youngs_modulus_gpa": 115.716, "mean_coordination": 3.556, "mean_bond_length_angstrom": 1.87, "formation_energy_ev_per_atom": -0.533, "pressure_gpa": -0.181, "static_dielectric_constant": 7.602, "refractive_index": 2.221, "bulk_modulus_gpa": 67.331, "shear_modulus_gpa": 47.676, "electronic_dielectric_constant": 4.898, "hse06_gap_between_levels_at_gamma_ev": 1.277, "failures": [], "structure_from_the_learned_potential": {"cubic_cell_side_angstrom": 11.417, "positions_angstrom": {"H": [[7.42, 3.071, 8.603], [1.921, 8.185, 1.566], [1.866, 4.359, 6.207], [10.138, 2.917, 4.631], [5.579, 5.809, 1.88], [5.769, 1.018, 5.579], [0.178, 0.077, 2.765], [0.755, 0.743, 4.967], [0.895, 8.797, 8.149], [9.28, 0.058, 8.563], [11.123, 4.138, 6.159], [8.292, 5.035, 9.677], [4.85, 2.663, 7.574], [4.579, 3.665, 5.828], [2.381, 7.492, 10.751], [8.92, 10.801, 10.555], [9.92, 1.477, 11.344], [2.269, 0.646, 3.447], [6.908, 1.614, 9.992], [4.24, 9.106, 0.203], [11.415, 8.437, 10.144], [3.202, 1.505, 8.005], [0.478, 10.929, 11.048], [0.399, 2.385, 3.633], [9.678, 6.759, 10.22], [7.631, 6.515, 11.118], [0.377, 7.772, 6.143], [7.358, 3.994, 0.71], [10.107, 8.073, 7.773], [9.507, 3.152, 10.34], [11.0, 9.275, 1.887], [2.107, 10.693, 1.461], [0.305, 5.534, 5.077], [3.65, 0.405, 5.511]], "N": [[3.212, 9.64, 3.589], [0.313, 6.463, 0.418], [3.022, 5.799, 1.231], [4.012, 3.365, 9.973], [4.878, 7.35, 3.801], [2.347, 9.719, 6.189], [9.624, 5.08, 1.728], [0.349, 3.617, 0.175], [2.188, 1.49, 11.095], [2.81, 3.036, 1.954], [6.028, 9.425, 2.52], [0.893, 5.07, 2.641], [0.206, 9.654, 4.396], [8.829, 4.64, 7.132], [9.05, 0.04, 1.705], [11.305, 10.996, 7.017], [6.278, 4.944, 4.306], [7.707, 2.539, 4.91], [9.874, 2.033, 6.985], [9.589, 0.344, 4.692], [8.831, 9.438, 3.372], [11.362, 1.471, 9.375], [5.171, 2.602, 3.564], [8.136, 8.863, 0.723], [8.981, 5.204, 4.456], [2.008, 10.95, 8.919], [6.638, 11.169, 0.377], [11.102, 4.099, 8.718], [6.984, 0.39, 3.282], [1.939, 7.347, 4.244], [10.576, 7.193, 3.39], [7.645, 7.01, 2.928], [4.548, 10.679, 7.69], [5.023, 2.491, 0.591], [4.481, 0.541, 10.062], [4.403, 0.397, 2.137], [5.272, 9.74, 5.29], [3.453, 4.965, 3.903]], "Si": [[11.139, 6.993, 10.304], [0.127, 1.518, 2.472], [2.564, 4.663, 2.456], [9.214, 6.171, 3.046], [6.882, 9.815, 6.01], [1.474, 2.443, 0.934], [3.563, 0.226, 8.657], [5.278, 3.955, 11.009], [1.927, 7.019, 0.664], [5.619, 5.462, 8.219], [10.276, 3.705, 7.267], [5.974, 11.103, 1.99], [9.566, 1.669, 1.344], [8.621, 11.153, 3.357], [7.282, 7.932, 10.892], [7.621, 8.635, 2.377], [7.386, 7.551, 6.178], [4.144, 3.733, 8.319], [4.933, 7.937, 11.02], [10.511, 8.916, 3.23], [1.139, 0.455, 10.127], [7.697, 4.515, 8.43], [4.763, 7.558, 8.73], [10.846, 7.038, 6.988], [6.37, 1.574, 4.364], [4.35, 2.167, 2.122], [11.17, 11.131, 5.259], [3.941, 10.494, 6.093], [6.188, 0.335, 10.216], [1.276, 10.083, 7.572], [6.428, 6.644, 4.194], [8.429, 3.734, 1.76], [9.063, 5.953, 6.035], [2.938, 11.041, 2.625], [10.951, 3.068, 10.078], [4.821, 4.052, 4.44], [3.847, 1.908, 10.826], [6.233, 10.442, 8.185], [4.67, 5.939, 0.727], [0.5, 5.65, 8.56], [2.41, 4.966, 7.452], [3.499, 6.6, 4.518], [1.862, 9.073, 4.619], [9.291, 1.952, 5.329], [0.578, 6.289, 3.863], [7.754, 4.044, 4.031], [8.282, 10.58, 0.438], [6.945, 8.211, 8.448], [11.28, 5.008, 1.203], [3.977, 6.528, 6.824], [10.453, 0.764, 8.017], [4.863, 9.056, 3.758]]}}, "structure_relaxed_by_dft": {"cubic_cell_side_angstrom": 11.417, "positions_angstrom": {"H": [[7.862, 2.913, 8.88], [1.778, 8.279, 1.635], [1.991, 4.411, 6.081], [10.12, 2.958, 4.621], [5.57, 5.687, 1.929], [5.746, 1.025, 5.57], [0.2, 0.124, 2.745], [0.744, 0.761, 4.981], [0.878, 8.703, 8.079], [9.267, 0.089, 8.551], [11.193, 4.153, 6.076], [8.677, 4.995, 9.764], [4.721, 2.505, 7.606], [4.664, 3.622, 5.828], [2.423, 7.595, 10.852], [8.965, 10.88, 10.527], [9.898, 1.567, 11.355], [2.266, 0.688, 3.398], [6.869, 1.663, 9.986], [4.323, 9.129, 0.138], [0.054, 8.414, 10.094], [3.081, 1.406, 7.964], [0.372, 10.87, 11.077], [0.391, 2.416, 3.69], [9.791, 6.684, 10.088], [7.814, 6.521, 11.136], [0.038, 7.907, 6.072], [7.373, 4.06, 0.702], [9.977, 8.031, 7.913], [9.623, 3.163, 10.288], [11.01, 9.305, 1.85], [2.113, 10.658, 1.437], [0.239, 5.612, 5.133], [3.666, 0.402, 5.489]], "N": [[3.217, 9.686, 3.584], [0.334, 6.459, 0.381], [2.969, 5.921, 1.371], [3.685, 3.371, 9.958], [4.846, 7.366, 3.688], [2.331, 9.73, 6.173], [9.626, 5.093, 1.738], [0.378, 3.631, 0.17], [2.133, 1.402, 11.172], [2.811, 3.09, 1.941], [6.034, 9.463, 2.494], [0.851, 5.077, 2.68], [0.203, 9.69, 4.357], [8.87, 4.54, 7.173], [9.044, 0.086, 1.698], [11.306, 10.97, 7.019], [6.259, 4.947, 4.227], [7.699, 2.55, 4.878], [9.961, 2.026, 6.939], [9.584, 0.364, 4.68], [8.835, 9.465, 3.347], [11.397, 1.448, 9.364], [5.17, 2.614, 3.52], [8.167, 8.918, 0.704], [8.929, 5.236, 4.474], [1.963, 10.857, 8.968], [6.649, 11.218, 0.345], [11.287, 4.088, 8.634], [6.976, 0.415, 3.257], [1.909, 7.377, 4.245], [10.552, 7.225, 3.375], [7.645, 7.041, 2.871], [4.507, 10.627, 7.687], [4.986, 2.539, 0.486], [4.432, 0.555, 10.03], [4.403, 0.436, 2.078], [5.27, 9.703, 5.288], [3.446, 4.985, 3.944]], "Si": [[11.242, 6.956, 10.225], [0.112, 1.573, 2.516], [2.531, 4.705, 2.506], [9.2, 6.194, 3.054], [6.915, 9.668, 6.002], [1.466, 2.46, 0.955], [3.501, 0.159, 8.652], [4.997, 4.071, 10.928], [1.896, 7.11, 0.741], [5.829, 5.094, 8.899], [10.387, 3.695, 7.207], [5.974, 11.139, 1.952], [9.565, 1.717, 1.365], [8.611, 11.177, 3.35], [7.355, 7.914, 10.912], [7.626, 8.676, 2.349], [6.859, 7.163, 6.339], [4.129, 3.671, 8.313], [5.003, 7.889, 11.097], [10.511, 8.945, 3.193], [1.094, 0.379, 10.174], [7.955, 4.371, 8.631], [4.886, 7.259, 8.87], [10.658, 7.068, 6.982], [6.348, 1.578, 4.35], [4.365, 2.219, 2.051], [11.164, 11.138, 5.262], [3.937, 10.484, 6.074], [6.148, 0.391, 10.192], [1.259, 10.026, 7.575], [6.399, 6.654, 4.075], [8.423, 3.776, 1.73], [8.843, 5.897, 6.105], [2.941, 11.069, 2.585], [11.06, 3.088, 10.023], [4.813, 4.049, 4.43], [3.751, 1.903, 10.794], [6.214, 10.506, 8.163], [4.609, 5.921, 0.832], [0.614, 5.689, 8.409], [2.599, 5.034, 7.288], [3.487, 6.653, 4.523], [1.853, 9.102, 4.602], [9.291, 1.969, 5.316], [0.538, 6.318, 3.891], [7.74, 4.056, 3.998], [8.304, 10.634, 0.402], [6.872, 8.316, 8.579], [11.288, 5.027, 1.203], [4.264, 6.594, 6.732], [10.468, 0.76, 8.005], [4.86, 9.075, 3.726]]}}, "run_times": ["melt and quenches on learned NEPs in LAMMPS, and an anneal on PET-MAD-S 1.6, 6 runs (121 to 124 atoms): 5,898 to 7,524 s each on 4 vCPUs (AMD EPYC).", "r²SCAN+rVV10 relaxation in VASP, 6 runs (121 to 124 atoms): 690 to 1,413 s each on 16 vCPUs (AMD EPYC).", "r²SCAN response to a field in VASP, 4 runs (121 to 124 atoms): 1,044 to 2,137 s each on 16 vCPUs (AMD EPYC).", "r²SCAN+rVV10 force constants in VASP, 4 runs (121 to 124 atoms): 613 to 858 s each on 16 vCPUs (AMD EPYC).", "r²SCAN+rVV10 elastic constants in VASP, 6 runs (121 to 124 atoms): 818 to 1,350 s each on 16 vCPUs (AMD EPYC).", "HSE06 levels in VASP, 4 runs (121 to 124 atoms): 122 to 130 s each on 16 vCPUs (AMD EPYC).", "r²SCAN optical spectrum in VASP, 4 runs (121 to 124 atoms): 378 to 718 s each on 16 vCPUs (AMD EPYC)."]}